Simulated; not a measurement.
{"material": "amorphous SiO₂/largely crystalline HfO₂ with an oxide layer of 75% In and 25% Ta", "family": "dipole layers between amorphous silica and largely crystalline hafnia", "design": {"dopant": "Ta", "codopant": "In", "share": 75}, "added_cations_1e14_per_cm2": {"In": 5.44, "Ta": 1.81}, "method": "Learned potentials made this structure. NEP89 quenched the two films, and PET-MAD relaxed them, and then, with every mass set to 25 u, melted the middle of the stack at 5000 K, held it at 3200 K for 4.5 ps, cooled it to 1400 K in 9 ps and then to 100 K, and relaxed it. r²SCAN at 500 eV (PAW, Γ point, dipole correction) then relaxed it for up to 12 steps, towards 0.12 eV/Å. Atoms tagged 0 stayed where the potentials put them, and those tagged 2 moved as one body. The undoped stacks' and crystalline oxides' values were calculated beforehand in the DFT code, with the same PAW files. A threshold shift is the vacuum step of a blank, which is the same stack with a layer of HfO₂, less this stack's.", "check_against_measurements": "This method missed its check: for six elements, differences between mean shifts were 0.32 V off, where 0.25 was allowed and predicting no change gives 0.44. That supports a large change's direction, and not its size. The other quantities are unchecked. No measured shift was compared for In.", "limits": "There is no silicon channel, gate metal or fixed charge, and the layer was put at the interface by hand. The potentials have no explicit long-range electrostatics. PET-MAD's energies favour large dipoles more than r²SCAN's do, so it probably exaggerates differences between layers. The slab's free faces can set its gap. The melt's height is fixed by an assumed volume for each oxide, which the added thickness mostly repeats.", "note": "This is one small glass. Its step scatters from glass to glass by 0.6 to 1.2 V, depending on the layer, so only the mean of many is a prediction. A state's shares are as the DFT code divides it among the atoms, and another division would give other shares.", "zero_of_the_shifts": "The blank only adds HfO₂ to HfO₂, which should shift nothing, yet its vacuum step lies 0.26 ± 0.05 V from that of the stack with no layer, for an unknown cause. So the zero of these shifts is unsure by about that much, and those from the blank were mostly more negative than the measured ones. This layer's mean shift is negative from the blank and positive from the stack with no layer, so the calculation doesn't show which way it moves a threshold.", "threshold_shift_of_all_cells_V": {"mean": -0.159, "standard_error": 0.066, "cells": 127, "mean_from_the_stack_with_no_layer": 0.106}, "r2SCAN": {"vacuum_step_hafnia_less_silica_eV": -1.005, "slab_gap_eV": 2.741, "highest_filled_state_shares": {"Si": 0.0, "O": 0.96, "Hf": 0.04, "In": 0.0, "Ta": 0.0}, "lowest_empty_state_shares": {"Si": 0.03, "O": 0.53, "Hf": 0.02, "In": 0.4, "Ta": 0.02}, "threshold_shift_V": 0.044, "largest_force_left_eV_per_angstrom": 0.089, "dopants": {"In": {"effective_coordination_number": 4.28, "oxygen_bond_angstrom": 2.105, "share_of_its_oxygens_on_Si": 0.37, "share_of_its_oxygens_on_Hf": 0.58}, "Ta": {"effective_coordination_number": 5.26, "oxygen_bond_angstrom": 1.94, "share_of_its_oxygens_on_Si": 0.55, "share_of_its_oxygens_on_Hf": 0.45}}, "Si_O_Si_bridges": 39, "oxygens_on_one_Si": 18, "O_O_bonds": 0}, "structure_from_the_learned_potentials": {"cell_angstrom": [10.5, 10.5, 29.0], "elements": "Si O Si O O Si Si O Si O O O O Si O Si O O O O Si O Si O O Si Si Si O O O O Si O O Si O O O Si O O O Si O Si O O O O O O O Si Si O O O O O O O Si Si Si O Si O O Si O O Hf Hf Hf Hf Hf O O O Hf Hf O Hf Hf O O O O O O Hf O O O O O O Hf Hf O Hf O O O O O O Hf O O O Hf O Hf O Hf Hf O O O O O Hf O Hf O O O O O Hf Hf O Hf Hf O O O O O O O O O In O Ta In O O O O In O In O O O O In O Ta In O O", "tags": "1111001010010000000001011110000101010010101000101011001100011111111100112221222221112211211212121111121211121212221211212212121212211221211121221111111111111111111111", "positions_angstrom": [[7.875, 5.172, 8.708], [5.192, 1.465, 12.133], [1.12, 0.749, 11.805], [0.752, 7.513, 12.93], [0.617, 8.298, 5.637], [5.634, 7.336, 8.317], [8.086, 4.984, 11.805], [6.863, 6.361, 8.767], [1.46, 8.726, 13.706], [8.092, 10.269, 7.713], [0.619, 5.64, 5.772], [4.947, 8.052, 9.578], [3.835, 1.949, 5.146], [0.667, 4.243, 6.602], [4.625, 6.351, 7.491], [8.202, 0.136, 6.118], [4.425, 3.103, 7.388], [7.179, 9.641, 5.306], [0.771, 4.534, 8.201], [8.822, 2.155, 8.347], [4.677, 1.736, 8.226], [7.963, 4.569, 10.22], [8.435, 2.931, 6.98], [2.321, 8.792, 9.583], [6.93, 5.866, 12.567], [3.313, 5.649, 11.132], [3.95, 1.049, 11.179], [1.352, 7.004, 6.232], [7.817, 1.752, 5.995], [5.42, 7.312, 5.145], [9.778, 3.491, 6.28], [10.09, 8.655, 9.639], [3.579, 0.453, 5.789], [8.886, 7.551, 16.227], [2.006, 3.444, 6.17], [3.661, 8.514, 10.451], [9.753, 10.49, 5.638], [1.272, 7.04, 7.866], [3.423, 7.262, 11.458], [5.799, 8.831, 5.711], [4.042, 9.916, 11.152], [2.869, 7.014, 5.684], [2.536, 1.558, 11.814], [7.788, 0.97, 8.761], [6.238, 1.427, 8.55], [0.658, 9.84, 6.134], [9.202, 6.127, 8.47], [2.009, 0.063, 5.58], [0.476, 6.306, 10.213], [0.725, 9.852, 7.743], [7.952, 0.394, 10.273], [6.913, 2.604, 17.792], [3.978, 0.544, 7.367], [3.627, 3.347, 5.992], [9.617, 7.091, 9.753], [0.802, 0.348, 10.248], [5.976, 8.555, 7.304], [4.214, 4.76, 5.393], [7.401, 4.099, 7.503], [2.16, 5.052, 12.137], [0.52, 9.114, 15.026], [4.003, 1.714, 9.704], [5.833, 1.434, 13.631], [1.379, 5.822, 8.958], [1.108, 5.721, 16.421], [4.61, 4.772, 11.375], [0.916, 9.544, 9.296], [8.869, 2.485, 15.67], [4.566, 9.791, 5.228], [4.319, 6.324, 5.888], [10.356, 1.446, 12.494], [2.826, 5.506, 9.579], [6.862, 4.439, 22.323], [9.449, 2.686, 23.422], [4.199, 9.688, 23.415], [9.185, 2.524, 13.685], [9.451, 9.686, 23.419], [8.302, 0.94, 23.847], [5.453, 6.187, 21.839], [2.731, 6.188, 22.034], [1.615, 4.439, 22.326], [5.346, 6.167, 19.718], [4.875, 4.416, 18.252], [0.119, 2.647, 19.679], [9.448, 6.185, 23.421], [5.493, 4.442, 23.798], [9.299, 8.607, 18.57], [1.5, 4.139, 20.139], [0.242, 7.941, 23.788], [3.313, 0.215, 16.434], [9.411, 0.862, 19.478], [1.615, 7.939, 22.318], [5.033, 6.08, 14.556], [8.301, 4.439, 23.85], [6.485, 9.823, 18.02], [0.242, 4.434, 23.796], [1.311, 6.074, 14.875], [1.396, 0.831, 20.115], [4.247, 9.206, 15.62], [2.544, 0.824, 18.144], [3.625, 9.866, 18.978], [6.864, 7.934, 22.32], [1.397, 2.535, 18.052], [2.728, 2.691, 22.038], [6.442, 0.96, 20.112], [1.04, 9.797, 17.903], [3.947, 7.745, 16.995], [0.204, 2.681, 21.84], [5.774, 2.814, 19.435], [7.983, 6.185, 22.028], [4.314, 7.9, 20.088], [5.45, 2.697, 21.838], [6.866, 0.939, 22.32], [2.728, 9.69, 22.026], [0.076, 9.697, 19.784], [5.491, 0.94, 23.787], [5.447, 9.588, 19.786], [2.795, 7.87, 18.738], [8.302, 7.932, 23.847], [9.187, 3.53, 18.752], [7.978, 2.691, 22.033], [3.052, 7.943, 23.845], [6.498, 4.5, 20.239], [4.199, 2.69, 23.424], [1.382, 8.165, 20.142], [1.613, 0.939, 22.32], [10.224, 4.989, 16.7], [3.052, 0.937, 23.846], [6.779, 7.981, 20.027], [0.201, 9.69, 21.834], [5.493, 7.939, 23.791], [7.471, 8.11, 17.707], [8.523, 3.975, 16.874], [3.051, 4.442, 23.855], [4.2, 6.189, 23.424], [2.801, 4.047, 18.614], [5.451, 9.685, 21.831], [9.512, 5.598, 12.237], [7.281, 5.194, 15.846], [6.34, 6.536, 17.988], [0.208, 6.184, 21.841], [5.442, 0.095, 14.516], [0.242, 0.934, 23.794], [7.975, 9.686, 22.038], [7.88, 8.626, 13.31], [7.148, 6.829, 14.444], [3.291, 5.969, 19.222], [0.68, 5.564, 13.142], [5.386, 4.514, 13.211], [1.404, 9.907, 12.63], [7.485, 1.141, 13.569], [0.083, 3.919, 13.871], [8.799, 10.159, 16.514], [8.19, 9.225, 11.348], [2.46, 4.938, 16.859], [7.964, 0.883, 18.063], [2.966, 8.618, 14.281], [1.081, 7.214, 17.224], [5.458, 2.832, 14.325], [3.857, 2.232, 18.986], [7.549, 9.964, 14.838], [6.404, 8.382, 15.781], [10.311, 8.69, 16.707], [5.044, 5.652, 16.526], [8.357, 7.308, 10.72], [7.923, 3.572, 12.602]]}, "structure_after_r2SCAN": {"cell_angstrom": [10.5, 10.5, 29.0], "elements": "Si O Si O O Si Si O Si O O O O Si O Si O O O O Si O Si O O Si Si Si O O O O Si O O Si O O O Si O O O Si O Si O O O O O O O Si Si O O O O O O O Si Si Si O Si O O Si O O Hf Hf Hf Hf Hf O O O Hf Hf O Hf Hf O O O O O O Hf O O O O O O Hf Hf O Hf O O O O O O Hf O O O Hf O Hf O Hf Hf O O O O O Hf O Hf O O O O O Hf Hf O Hf Hf O O O O O O O O O In O Ta In O O O O In O In O O O O In O Ta In O O", "tags": "1111001010010000000001011110000101010010101000101011001100011111111100112221222221112211211212121111121211121212221211212212121212211221211121221111111111111111111111", "positions_angstrom": [[7.878, 5.179, 8.688], [5.195, 1.509, 12.073], [1.12, 0.741, 11.763], [0.737, 7.483, 12.786], [0.617, 8.298, 5.637], [5.634, 7.336, 8.317], [8.037, 4.948, 11.769], [6.863, 6.361, 8.767], [1.401, 8.687, 13.611], [8.092, 10.269, 7.713], [0.619, 5.64, 5.772], [4.967, 8.063, 9.579], [3.835, 1.949, 5.146], [0.667, 4.243, 6.602], [4.625, 6.351, 7.491], [8.202, 0.136, 6.118], [4.425, 3.103, 7.388], [7.179, 9.641, 5.306], [0.771, 4.534, 8.201], [8.822, 2.155, 8.347], [4.677, 1.736, 8.226], [7.964, 4.549, 10.184], [8.435, 2.931, 6.98], [2.346, 8.792, 9.57], [6.875, 5.824, 12.512], [3.318, 5.653, 11.11], [3.939, 1.056, 11.16], [1.352, 7.004, 6.232], [7.817, 1.752, 5.995], [5.42, 7.312, 5.145], [9.778, 3.491, 6.28], [10.132, 8.652, 9.657], [3.579, 0.453, 5.789], [8.762, 7.534, 16.131], [2.006, 3.444, 6.17], [3.678, 8.518, 10.449], [9.753, 10.49, 5.638], [1.272, 7.04, 7.866], [3.445, 7.261, 11.448], [5.799, 8.831, 5.711], [4.056, 9.923, 11.152], [2.869, 7.014, 5.684], [2.536, 1.546, 11.831], [7.788, 0.97, 8.761], [6.238, 1.427, 8.55], [0.658, 9.84, 6.134], [9.199, 6.141, 8.446], [2.009, 0.063, 5.58], [0.449, 6.279, 10.211], [0.725, 9.852, 7.743], [7.963, 0.398, 10.268], [6.77, 2.591, 17.654], [3.978, 0.544, 7.367], [3.627, 3.347, 5.992], [9.613, 7.102, 9.736], [0.845, 0.383, 10.192], [5.976, 8.555, 7.304], [4.214, 4.76, 5.393], [7.401, 4.099, 7.503], [2.168, 5.042, 12.105], [0.426, 9.057, 14.906], [3.978, 1.716, 9.689], [5.809, 1.436, 13.578], [1.37, 5.823, 8.955], [0.952, 5.724, 16.335], [4.603, 4.75, 11.322], [0.942, 9.547, 9.289], [8.824, 2.468, 15.606], [4.566, 9.791, 5.228], [4.319, 6.324, 5.888], [10.338, 1.402, 12.449], [2.824, 5.536, 9.56], [6.715, 4.438, 22.192], [9.303, 2.684, 23.29], [4.052, 9.687, 23.283], [9.173, 2.49, 13.629], [9.305, 9.684, 23.288], [8.156, 0.938, 23.716], [5.306, 6.185, 21.707], [2.584, 6.186, 21.903], [1.469, 4.437, 22.194], [5.206, 6.159, 19.596], [4.731, 4.41, 18.121], [-0.016, 2.641, 19.554], [9.302, 6.183, 23.29], [5.346, 4.44, 23.667], [9.179, 8.594, 18.466], [1.362, 4.131, 20.007], [0.096, 7.939, 23.656], [3.226, 0.179, 16.333], [9.278, 0.856, 19.354], [1.469, 7.938, 22.187], [4.946, 6.085, 14.456], [8.154, 4.437, 23.718], [6.37, 9.817, 17.894], [0.095, 4.433, 23.664], [1.121, 6.112, 14.792], [1.261, 0.829, 19.982], [4.177, 9.196, 15.515], [2.414, 0.821, 18.018], [3.485, 9.877, 18.883], [6.718, 7.932, 22.188], [1.255, 2.529, 17.917], [2.582, 2.689, 21.907], [6.301, 0.959, 19.979], [0.92, 9.784, 17.784], [3.839, 7.735, 16.891], [0.057, 2.679, 21.708], [5.634, 2.808, 19.3], [7.836, 6.183, 21.896], [4.182, 7.894, 19.958], [5.303, 2.695, 21.707], [6.719, 0.937, 22.189], [2.582, 9.688, 21.895], [-0.053, 9.698, 19.666], [5.345, 0.939, 23.655], [5.309, 9.589, 19.662], [2.658, 7.871, 18.631], [8.156, 7.93, 23.716], [9.023, 3.526, 18.676], [7.831, 2.689, 21.902], [2.905, 7.941, 23.714], [6.347, 4.489, 20.107], [4.052, 2.689, 23.293], [1.246, 8.161, 20.016], [1.466, 0.937, 22.189], [10.087, 4.97, 16.629], [2.905, 0.936, 23.714], [6.645, 7.984, 19.891], [0.054, 9.688, 21.703], [5.346, 7.938, 23.66], [7.351, 8.086, 17.642], [8.386, 3.949, 16.785], [2.905, 4.44, 23.724], [4.054, 6.188, 23.292], [2.652, 4.039, 18.488], [5.305, 9.683, 21.7], [9.435, 5.609, 12.213], [7.176, 5.155, 15.731], [6.227, 6.505, 17.873], [0.061, 6.182, 21.71], [5.368, 0.091, 14.425], [0.096, 0.932, 23.662], [7.828, 9.684, 21.906], [7.832, 8.586, 13.262], [7.108, 6.798, 14.386], [3.149, 5.961, 19.102], [0.632, 5.543, 13.041], [5.337, 4.486, 13.175], [1.375, 9.869, 12.54], [7.451, 1.117, 13.517], [0.068, 3.884, 13.773], [8.746, 10.169, 16.399], [8.154, 9.23, 11.335], [2.316, 4.937, 16.731], [7.84, 0.883, 17.929], [2.901, 8.576, 14.195], [0.94, 7.201, 17.147], [5.44, 2.816, 14.3], [3.715, 2.231, 18.853], [7.464, 9.927, 14.764], [6.306, 8.368, 15.698], [10.19, 8.692, 16.59], [4.872, 5.7, 16.429], [8.337, 7.334, 10.672], [7.909, 3.531, 12.553]]}, "run_times": ["melt and quench of 2 cells with the learned potential PET-MAD, 64 runs (166 atoms): 2,047 to 6,101 s each on 4 vCPUs (AMD EPYC, Intel Xeon).", "r²SCAN relaxation, 128 runs (166 atoms): 127 to 1,337 s each on 16 vCPUs (AMD EPYC, Intel Xeon).", "HSE06 single point, 4 runs (166 atoms): 655 to 1,292 s each on 16 vCPUs (AMD EPYC, Intel Xeon)."]}